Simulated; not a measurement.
{"formula": "Tl3Cu2Br7", "space_group": "I4/mmm", "property": "relaxed structure and formation energy", "method": {"name": "r²SCAN+rVV10", "program": "our DFT code"}, "notes": ["A learned potential took the relaxation's first steps, and DFT finished it. No distortion of lower symmetry was looked for, except any that an order of spins or orbitals brings, so the crystal may be unstable against one.", "The values with spin–orbit coupling rest on a further run, with no atom moved. All the others leave it out. In our tests on six compounds, our DFT code and VASP differed by 0.01 eV per atom on average in the coupling's effect on the formation energy.", "The hull is built from a list of measured and predicted phases of these elements, in the same method. Most of those were relaxed by a learned potential and then loosely by DFT, which in a few left the potential's cell as it was.", "In our tests the cohesive energies of 22 transition metals missed by 0.4 eV per atom on average, and a compound carries its elements' errors in proportion.", "Without spin–orbit coupling, which lowers free atoms of Tl, Pb, Bi and Po, the cohesive energy is too high.", "The states at the Fermi level are averaged over about 0.1 eV.", "A label such as Tl1 counts that element's sites, in the structure's order.", "The formation energy is relative to hcp Tl, fcc Cu and solid Br₂.", "Our list of phases has no other structure of this formula, so none was compared.", "r²SCAN binds monovalent Cu in halides too weakly against divalent Cu and the metal, by 0.3 to 0.5 eV for each Cu atom in our tests against measurement. So it makes the real CuCl, CuBr and CuI unstable, and halides with less Cu too stable."], "caution": "Some of these results are doubtful; see the notes after them.", "structure": {"cell": {"a": 5.072, "c": 25.902}, "sites": [["Tl", "2a", 0, 0, 0], ["Tl", "4e", 0, 0, 0.1805], ["Cu", "4e", 0, 0, 0.4017], ["Br", "2b", 0, 0, 0.5], ["Br", "4e", 0, 0, 0.3051], ["Br", "8g", 0, 0.5, 0.0943]], "relaxed_in": "r²SCAN+rVV10", "before_relaxation": {"source": "a calculated one from the Alexandria database", "space_group": "I4/mmm", "cell": {"a": 5.201, "c": 26.374}, "sites": [["Tl", "2a", 0, 0, 0], ["Tl", "4e", 0, 0, 0.1797], ["Cu", "4e", 0, 0, 0.4023], ["Br", "2b", 0, 0, 0.5], ["Br", "4e", 0, 0, 0.3071], ["Br", "8g", 0, 0.5, 0.094]]}}, "values": {"formation_energy_eV_per_atom": -0.673, "energy_above_hull_meV_per_atom": 16, "cohesive_energy_eV_per_atom": 2.81, "band_gap_eV": 0.0, "states_at_fermi_level_per_eV_per_atom": 0.21, "unenhanced_sommerfeld_coefficient_mJ_per_K2_per_mol_of_atoms": 0.5, "density_g_per_cm3": 6.48, "volume_Å3_per_atom": 27.76, "magnetic_order": "none", "formation_energy_with_spin_orbit_eV_per_atom": -0.627, "band_gap_with_spin_orbit_eV": 0.0, "states_at_fermi_level_with_spin_orbit_per_eV_per_atom": 0.22, "dimensions_of_bonding": 3, "is_polar": false, "nearest_neighbours_Å": {"Cu–Br": 2.5, "Tl–Br": 3.23}, "neighbours": {"Tl1": "12 Br (8 at 3.52 and 4 at 3.59 Å) [TlBr₁₂ cuboctahedron]", "Tl2": "9 Br (1 at 3.23, 4 at 3.38 and 4 at 3.61 Å)", "Cu": "6 Br (1 at 2.50, 4 at 2.54 and 1 at 2.55 Å) [CuBr₆ octahedron]", "Br1": "2 Cu at 2.55 Å (180° apart) and 4 Tl at 3.59 Å", "Br2": "1 Cu at 2.50 Å and 5 Tl (1 at 3.23 and 4 at 3.61 Å)", "Br3": "2 Cu at 2.54 Å (175° apart) and 4 Tl (2 at 3.38 and 2 at 3.52 Å)"}, "lowest_mixture_of_other_formulas": [{"formula": "TlCuBr3", "space_group": "P2_1/c", "share_of_atoms": 0.833, "formation_energy_eV_per_atom": -0.636, "structure_is_by_analogy": true}, {"formula": "TlBr", "space_group": "Pm-3m", "share_of_atoms": 0.167, "formation_energy_eV_per_atom": -0.954, "structure_is_from": "the Materials Project"}], "energy_above_that_mixture_meV_per_atom": 16}, "notes_on_the_results": {"notes": ["Through its 12 Br, Tl1 shares faces with 6 Tl and 8 Cu, and corners with 12 Tl. Through its 9 Br, Tl2 shares faces with 5 Tl and 4 Cu, edges with 4 Tl, and corners with 8 Tl and 1 Cu. Through its 6 Br, Cu shares faces with 8 Tl, and corners with 1 Tl and 5 Cu (Cu–Br–Cu 175 to 180°).", "The relaxed crystal is itself among the listed phases, one from Alexandria.", "No lower state came from starting with parallel or opposed spins.", "Its electrons could fill whole bands, but these overlap the next by at least 1.39 eV.", "In our runs, under 1% of the halogen-rich crystals that began from a measured structure were metals without moments. So the real crystal may distort, split its valences or take moments, and have a gap, though HSE06 seldom opened one in such a metal's own structure."], "on_the_method": {"known_error": "On compounds with a large volume per atom in our tests, it missed measured formation enthalpies by 0.06 eV per atom and volumes by 1.7% on average. Its competing phases and elements may have used any of our builds. Put on one zero, their energies agreed within 0.13 meV per atom in nine of ten, but about one magnetic run in fifty ended in another state."}}, "run_times": {"relaxation_and_ground_state": ["The learned potential PET-MAD, first guess at the structure, which DFT may not use (12 atoms): 12 s on 4 vCPUs (AMD EPYC).", "Our DFT code, r²SCAN+rVV10 single point, 8 runs (12 atoms): from 9 s (64 k-points, light settings) to 40 s (64 k-points, spin-polarised, light settings) on 4 vCPUs (Intel Xeon), summing to 3.2 min.", "Our DFT code, r²SCAN+rVV10 single point, 8 runs (24 atoms, spin-polarised, light settings): from 11 s (36 k-points) to 31 s (32 k-points) on 16 vCPUs, summing to 2.5 min.", "Our DFT code, r²SCAN+rVV10 relaxation, 2 runs (12 atoms): 11 s (100 k-points, 6 steps) and 14 s (256 k-points, 3 steps) on 16 vCPUs (Intel Xeon).", "Our DFT code, r²SCAN+rVV10 single point with band energies (12 atoms, 128 k-points, bands at 91 k-points): 12 s on 16 vCPUs (Intel Xeon).", "Our DFT code, r²SCAN+rVV10 single point with density of states (12 atoms, 64 k-points, 512-point k-mesh for the density of states): 13 s on 16 vCPUs (Intel Xeon).", "Our DFT code, r²SCAN+rVV10+SOC single point with density of states (12 atoms, 64 k-points, 512-point k-mesh for the density of states): 37 s on 16 vCPUs (Intel Xeon).", "Together these used 77 vCPU-minutes."]}}